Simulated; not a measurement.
{"formula": "Ag2Pd3O8", "space_group": "C2/m", "property": "a calculation that gave no result", "of": {"calculation": "magnetocrystalline anisotropy", "settings": {"functional": "r2SCAN", "self-consistent": false}}, "method": {"name": "magnetocrystalline anisotropy, for the crystal as relaxed in r²SCAN", "program": "dft"}, "notes": ["The remaining notes are on the crystal's structure and ground state.", "Without a U, r²SCAN can turn an insulating oxide or halide with moments into a metal.", "r²SCAN can give a metal moments that are too large, or that the real one lacks, and can choose the wrong order."], "caution": "The crystal's structure or ground state is in some doubt; see the notes after the results.", "structure": {"cell": {"a": 10.709, "b": 6.099, "c": 5.164, "beta": 106.54}, "sites": [["Ag", "4i", 0.2837, 0, 0.8847], ["Pd", "2a", 0, 0, 0], ["Pd", "4h", 0, 0.2541, 0.5], ["O", "4i", 0.0989, 0, 0.3934], ["O", "4i", 0.397, 0, 0.5753], ["O", "8j", 0.1124, 0.2215, 0.8801]], "relaxed_in": "r²SCAN", "starting_structure": "a calculated one from the Alexandria database"}, "ground_state": {"method": "r²SCAN", "program": "dft", "energy_above_hull_meV_per_atom": 63, "magnetic_order": "ferromagnetic", "kind_of_order_is_decided_in_this_method": false}, "notes_on_the_results": {"notes": ["The anisotropy is not settled, since in r²SCAN the moments shrink to 0.05 μB or less, from 0.05 in the ground state.", "The remaining notes are on the crystal's structure and ground state.", "The magnetic order is undecided, since the lowest states are too close to rank with confidence."]}, "run_times": {"this_calculation": ["r²SCAN single point with force-theorem magnetic anisotropy (13 atoms, 252 k-points, spin-polarised): 62 s on 16 vCPUs (AMD EPYC)."]}}